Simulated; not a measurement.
{"formula": "Ca6Ag2Al", "space_group": "Fmmm", "property": "orbital make-up of the electronic states", "method": {"name": "r²SCAN, with Löwdin's projections of the states", "program": "our DFT code", "known_error": "In our tests on 61 crystals, our DFT code and VASP agreed within 0.05 eV on a centre and 1 point on a share nine times in ten, but another choice of orbitals often changes a share by 10 to 60% of itself, and typically moves a centre by 0.1 eV, or by 0.3 for an early metal's d and 0.7 for a metal's p."}, "notes": ["Our DFT code projects the states on free atoms' orbitals, made orthogonal by Löwdin's method, and our own script averages over energy, so counts and shares are approximate.", "A shell's centre is the mean energy of the middle 80% of its filled states, over all its element's atoms, and its marks are the means around their 10% and 90% points. Its count includes its share of the bonds, so a formally empty shell has one too.", "Energies are from the Fermi level, and states are counted down to −12 eV, or −17 for Al 3p. A shell may have gaps between its marks, so its centre is a mean and needn't be a level. Weight in a distant band can pull a mark far out, and the centre too.", "Densities of states are of both spins, and are converged to about 5%, except beside narrow peaks and in dips. Those at the Fermi level are averaged over about 0.1 eV, so beside a steep edge they take in its tail.", "The rest of the states lies in shells that aren't named, such as most elements' outer s, or in no orbital, as between the atoms. Most metals' empty p shells aren't projected on, so their neighbours' counts and shares take in part of that weight.", "The empty d shell of Ca is projected on for the shares, and not for the counts.", "The d shell of Ca is wide enough to take in part of the neighbours' states, so its weight at the Fermi level can be too high."], "values": {"filled_shells": {"Ag 4d": {"electrons_per_atom": 9.9, "centre_eV": -4.93, "lower_mark_eV": -5.1, "upper_mark_eV": -4.8}, "Al 3p": {"electrons_per_atom": 3.6, "centre_eV": -1.18, "lower_mark_eV": -3.2, "upper_mark_eV": -0.3}}, "states_at_the_fermi_level_per_eV_per_atom": 0.58, "mean_states_per_eV_per_atom_in_ranges_from_the_fermi_level": {"−1.5 to 0 eV": 0.59, "−0.3 to 0 eV": 0.69, "0 to 0.3 eV": 0.71, "0 to 1.5 eV": 0.8}, "shares_at_the_fermi_level_percent": {"Ca 3d": 56, "Al 3p": 11, "Ag 4d": 1, "the rest": 31}, "states_at_the_fermi_level_per_eV_per_atom_of_its_element": {"Ca 3d": 0.49, "Ag 4d": 0.029, "Al 3p": 0.6}}, "structure": {"cell": {"a": 5.275, "b": 13.372, "c": 15.845}, "sites": [["Ca", "8h", 0, 0.3616, 0], ["Ca", "16m", 0, 0.1331, 0.169], ["Ag", "8i", 0, 0, 0.3424], ["Al", "4a", 0, 0, 0]], "relaxed_in": "r²SCAN", "starting_structure": "a calculated one from the Alexandria database"}, "ground_state": {"method": "r²SCAN", "program": "our DFT code", "energy_above_hull_meV_per_atom": 40, "magnetic_order": "none"}, "notes_on_the_results": {"notes": ["Within 1.5 eV of the Fermi level the density of states, per eV and atom and averaged over about 0.1 eV, is highest (1.43) at +1.30 eV. Within 1.5 eV of the Fermi level it is lowest (0.41) at −1.35 eV."]}, "run_times": {"this_property": ["Our DFT code, r²SCAN single point with density of states, 2 runs (9 atoms, 8×8×8 k-mesh, 14×14×14 k-mesh for the density of states): 63 to 72 s each on 16 vCPUs (Intel Xeon).", "Of these, the runs added for the analysis of the shells (methods run: r²SCAN) used 19 vCPU-minutes.", "Of these, the runs added for the analysis of the Fermi level (methods run: r²SCAN) used 17 vCPU-minutes.", "A calculation may also rest on runs that weren't added for it."]}}